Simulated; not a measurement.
{"formula": "Si3N4", "space_group": "P6_3/m", "property": "point defect", "of": {"defect": "Ge on Si's site"}, "method": {"name": "DD-RSH-CAM supercell at one k-point, with the atoms relaxed from where r²SCAN left them after a search in PBEsol, and corrected for its size, with r²SCAN's changes of energy in a larger supercell of 168 atoms", "program": "VASP 6.6.1, with our DFT code for the band gap and the permittivities, and pydefect 0.10.1 for the correction", "known_error": "This sort of defect wasn't checked systematically, but donors' levels deeper than 0.1 eV were 0.4 eV from measured ones on average, and anion vacancies' 0.2 eV; those tests had no larger supercell and no relaxation in the hybrid. This method failed a later check on impurities of many sorts, though it would have passed without the cases in Ge. It missed 6 of 24 measured levels, and we allowed at most a fifth. With each missed one put at a band edge, it was off by 19% of the gap on average, and a guess of mid-gap by 28%. That leaves out 82 more, which it hadn't settled or hadn't been run for. Of the 17 in hosts other than Ge it missed 3, and was off by 14%, against that guess's 25%."}, "notes": ["An electron that might trap itself beside it wasn't sought. Only the nearest neighbours are listed, so longer bonds may be left out.", "The remaining notes are on the crystal's structure and ground state.", "The gap in r²SCAN is typically 20 to 30% too narrow, by our tests."], "values": {"host_band_gap_eV": 6.92, "stable_charges": [0, -2], "transition_levels": [{"charges": "0/-2", "above_valence_band_eV": 5.6, "below_conduction_band_eV": 1.31}]}, "structure": {"cell": {"a": 7.606, "c": 2.906}, "sites": [["Si", "6h", 0.1755, 0.4061, 0.25], ["N", "2c", "1/3", "2/3", 0.25], ["N", "6h", 0.3303, 0.2991, 0.25]], "relaxed_in": "r²SCAN", "starting_structure": "a measured one from the Crystallography Open Database"}, "ground_state": {"method": "r²SCAN", "program": "our DFT code", "energy_above_hull_meV_per_atom": 0, "magnetic_order": "none"}, "notes_on_the_results": {"notes": ["Charges from +2 to −2 were calculated, in a supercell of 84 atoms whose images lie 9.6 Å apart. There, at one mean-value k-point, away from Γ, VASP relaxed 26 defect structures with PBEsol, and then, with r²SCAN, the best at each charge that the defect held. A relaxation stops, often at its first step in the second functional, once it is predicted to gain under 4 meV more in the first or 8 meV in the second, and that gain is counted. One that runs out of steps may have up to 50 meV left. The size correction (after Kumagai and Oba) uses a static permittivity of 7.7.", "VASP then relaxed the perfect cell and five of the defect's structures in DD-RSH-CAM, on the same lattice. The perfect cell's atoms moved by up to 0.01 Å, which gained 0.00 eV, and the defect's structures were given the same moves beforehand. The valence-band top is the perfect cell's highest level, moved by r²SCAN's step from its k-point to the true top. The gap of 6.92 eV is DD-RSH-CAM's by our DFT code on r²SCAN's structure, plus the 0.01 eV by which relaxing widened it at the cell's k-point. DD-RSH-CAM's share of exact exchange falls from 100% at short range to 25% at long range, which is the inverse of the crystal's electronic permittivity, and is half way between at 0.3 Å.", "With r²SCAN, VASP also relaxed the states that are stable or nearly so in a larger supercell, of 168 atoms whose images lie 13.2 Å apart, and corrected them likewise. That changed their energies by 0.00 eV at 0, −0.03 eV at −1 and +0.04 eV at −2. DD-RSH-CAM wasn't run in that cell, and its energies at those charges are given the same changes.", "As the Fermi level rises through the gap, the defect's charge goes from 0 to −2. (0/−2) lies 5.60 eV above the valence-band top and 1.31 eV below the conduction-band bottom. It takes more than one electron at once (negative U), and there the charge −1 lies 0.82 eV higher. No positive state was found to be stable in the gap.", "Counting from the valence-band top, the study from r²SCAN's energies, in HSE06's gap of 5.8 eV, has (0/−2) at 4.67 eV. That puts (0/−2) 1.10 eV below HSE06's conduction-band bottom.", "At a charge of 0, it has 4 N at 1.81 Å, where Si had 4 N at 1.73 Å. At a charge of −2, it has 3 N at 1.92 to 1.99 Å, where Si had 4 N at 1.73 Å (of which 1 N is now 3.45 Å away), and lies 1.6 Å off the site.", "The defect's own relaxation in DD-RSH-CAM gained 0.07 eV at +2, 0.07 eV at +1, 0.01 eV at 0, 0.10 eV at −1 and 0.02 eV at −2.", "The functionals r²SCAN, HSE06 and DD-RSH-CAM agree that this defect can turn negative (an acceptor level), and that it is stable at a charge of 0 and −2. A level counts here however deep it is, and needn't dope the crystal. The one level that can be compared is (0/−2): r²SCAN, HSE06 and DD-RSH-CAM put it 81%, 82% and 81% of the way up their gaps, and differ by 1% of the gap. These results aren't independent: each hybrid starts from r²SCAN's structures and spins and tries no other charge, and r²SCAN takes HSE06's band edges.", "Across a series of dopants on Si's site in this crystal, r²SCAN, HSE06 and DD-RSH-CAM mostly agree on the trend of the levels that all three give as values. Among 17 dopants, 121 pairs of those levels have the same charges and lie at least 5% of the gap apart in some functional, and all three put 120 of these pairs in the same order. That leaves out any level that one of them doesn't settle, on which they may agree less. On whether a dopant can turn positive, negative, both or neither anywhere in the gap, they agree for 11 of the 12 whose stable charges all three give."]}, "run_times": {"this_property": ["Our DFT code, r²SCAN DFPT permittivity and Born charges with their ground state (14 atoms, 72 k-points, further k-points of its own for the field's response): 6 s on 16 vCPUs (Intel Xeon).", "Our DFT code, RPA@r²SCAN dielectric matrix at one q-point with its ground state (14 atoms, 3 k-points, 1,307 empty bands, 150 eV screening cutoff): 10 s on 16 vCPUs (AMD EPYC).", "Our DFT code, DD-RSH-CAM single point (14 atoms, 63 k-points): 14 s on 16 vCPUs (AMD EPYC).", "Our DFT code, DD-RSH-CAM's screened stand-in single point with band energies (14 atoms, 63 k-points, bands at 6 k-points): 41 s on 16 vCPUs (AMD EPYC).", "Our DFT code, r²SCAN single point (14 atoms, 72 k-points): 5 s on 4 vCPUs (AMD EPYC).", "Our DFT code, HSE06 single point with band energies (14 atoms, 63 k-points, bands at 6 k-points): 34 s on 16 vCPUs (AMD EPYC).", "Our DFT code, r²SCAN single point with band energies (14 atoms, 160 k-points, bands at 4 k-points): 6 s on 4 vCPUs (AMD EPYC).", "Our DFT code, r²SCAN DFPT Γ-point phonons, permittivity and Born charges with their ground state (14 atoms, 72 k-points, further k-points of its own for the field's response): 18 s on 16 vCPUs (AMD EPYC).", "pydefect, finite-size charge corrections, 35 runs: 2 to 5 s each on 4 vCPUs, summing to 98 s.", "Its runs, timed or not, include those on the perfect crystal, and the semilocal search for the defect's structures."]}}